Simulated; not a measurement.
{"material": "amorphous La₀.₉Sc₀.₁O₁.₅ on Si", "family": "amorphous insulators on silicon, germanium and other cubic channels", "design": {"channel": "Si", "host": "La", "guest": "Sc", "share": 0.1, "nitrogen": 0}, "what": "one periodic stack of partly crystallised La₀.₉Sc₀.₁O₁.₅ and Si(001), with two interfaces", "formula": "La36Sc4O76Si88", "method": "A stack is periodic, with two abrupt interfaces on Si(001), and has no native oxide, interlayer, hydrogen or fixed charge. The insulator has just enough extra anions to take the electrons of the faces' cut bonds. The insulator was melted and quenched between the faces by the learned potential PET-MAD, with every mass set to 25 u, under restraints that keep the channel whole, its back bonds free of anions, the anions apart and the film unpolarised. Then r²SCAN relaxed it for up to about eight steps at one k-point, with the channel's inner planes held, and lined up the two sides by the potentials at their atoms. The insulator's edges are medians over 6 cells of the glass alone, which PET-MAD quenched and r²SCAN relaxed. They are from PBE0 with 1/ε∞ of exact exchange, in one snapshot of PET-MAD's zero-point and 300 K vibrations. The channel's edges are HSE06's at r²SCAN's lattice, with the valence edge raised as spin–orbit coupling raises r²SCAN's. The code is our DFT code, but for the channel's lattice and spin–orbit shift and the glass's ε∞, which are VASP's.", "check_against_measurements": {"summary": "This method failed its check, against internal photoemission from one group on 12 channels and photoemission from seven groups on silicon. Between channels, a change in the insulator's conduction edge over the channel's valence edge was 0.68 eV off (root mean square), where 0.5 was allowed and predicting no change gives 0.70. A change of insulator was 0.69 eV off for electrons, against 0.64, and 0.87 for holes, against 0.92. Without silica, both were about twice as far off as predicting no change. Against internal photoemission, the conduction edges of insulators other than silica lay 0.5 eV too low on silicon, on average, and 0.5 eV too high on germanium. Barriers for holes were 0.7 eV too high on average, and Al₂O₃'s and HfO₂'s on silicon 0.9 to 2.3 eV too high. Nine of the alloy channels weren't compared, SiGe among them. The channel's gap, which the barrier for electrons subtracts, is unchecked, as are the density, the permittivity and the bonds.", "properties": {}}, "caveats": ["The potential feels no long-range field, and it sets where the ions near the interface end up, and so the interface's dipole. Melting eight pairs again in r²SCAN moved their mean barriers by up to 0.7 eV, and the standard errors leave that out.", "A stack has a gap if r²SCAN gives it over 0.3 eV at its one k-point. The others are averaged in, and the mean is unsound if they are the majority.", "By our own rule, a cell is partly crystallised if its cations' strongest Bragg peak is over half a perfect crystal's. Glassy ones have 0.15 to 0.4 of it, and some lie between.", "The hybrid's gaps of these glasses can miss those of real films by about 2 eV either way. Silica's is 9.9 eV against a measured 8.9 (Afanas'ev and Stesmans, 2000)."], "against_photoemission": "This very pair wasn't compared. In the check's LaScO₃ on Si, the insulator's conduction edge over the channel's valence edge is 0.18 eV below one group's measured value, and the barrier for holes is within 0.1 eV of what follows from that group's gap of the insulator. This design may miss by another amount.", "this_stack": {"electron_barrier_ev": 1.481, "hole_barrier_ev": 2.393, "r2scan_gap_at_one_k_point_ev": 1.229}, "mean_of_all_stacks": {"electron_barrier_ev": 1.607, "hole_barrier_ev": 2.267, "percent_with_a_gap": 100.0}, "partly_crystallised": true, "strongest_bragg_peak_of_the_cations": 0.579, "mean_atom_of_the_channel_faces": {"bonds_to_insulator_anions": 2.0, "bonds_to_insulator_cations": 0.0, "bonds_along_the_face": 0.0, "share_with_under_four_bonds": 0.0}, "largest_force_left_ev_angstrom": 0.024, "quench_ps": 13.8, "structure_from_learned_potential": {"lattice_angstrom": [[10.88, 0.0, 0.0], [0.0, 10.88, 0.0], [0.0, 0.0, 31.27]], "sites_fractional": [["Si", 0.0183, 0.0202, 0.4349], ["Si", 0.2362, 0.2282, 0.436], ["Si", 0.0294, 0.5093, 0.4367], ["Si", 0.2258, 0.7297, 0.4348], ["Si", 0.5373, 0.0062, 0.4389], ["Si", 0.7408, 0.2244, 0.4395], ["Si", 0.5192, 0.5226, 0.4368], ["Si", 0.7315, 0.7267, 0.4318], ["Si", 0.1335, 0.3714, 0.3915], ["Si", 0.3835, 0.1157, 0.3969], ["Si", 0.1227, 0.8738, 0.392], ["Si", 0.3745, 0.6243, 0.3926], ["Si", 0.6279, 0.3713, 0.3968], ["Si", 0.877, 0.1263, 0.3916], ["Si", 0.6306, 0.8734, 0.3894], ["Si", 0.879, 0.614, 0.3932], ["Si", 0.0006, 0.2525, 0.3482], ["Si", 0.2534, 0.9992, 0.3498], ["Si", 0.9965, 0.7485, 0.3488], ["Si", 0.2525, 0.5002, 0.3479], ["Si", 0.4998, 0.2491, 0.3511], ["Si", 0.754, 0.0012, 0.3473], ["Si", 0.4978, 0.7506, 0.3481], ["Si", 0.7491, 0.4944, 0.3495], ["Si", 0.125, 0.125, 0.3044], ["Si", 0.375, 0.375, 0.3044], ["Si", 0.125, 0.625, 0.3044], ["Si", 0.375, 0.875, 0.3044], ["Si", 0.625, 0.125, 0.3044], ["Si", 0.875, 0.375, 0.3044], ["Si", 0.625, 0.625, 0.3044], ["Si", 0.875, 0.875, 0.3044], ["Si", 0.0, 0.0, 0.2609], ["Si", 0.25, 0.25, 0.2609], ["Si", 0.0, 0.5, 0.2609], ["Si", 0.25, 0.75, 0.2609], ["Si", 0.5, 0.0, 0.2609], ["Si", 0.75, 0.25, 0.2609], ["Si", 0.5, 0.5, 0.2609], ["Si", 0.75, 0.75, 0.2609], ["Si", 0.125, 0.375, 0.2175], ["Si", 0.375, 0.125, 0.2175], ["Si", 0.125, 0.875, 0.2175], ["Si", 0.375, 0.625, 0.2175], ["Si", 0.625, 0.375, 0.2175], ["Si", 0.875, 0.125, 0.2175], ["Si", 0.625, 0.875, 0.2175], ["Si", 0.875, 0.625, 0.2175], ["Si", 0.0, 0.25, 0.174], ["Si", 0.25, 0.0, 0.174], ["Si", 0.0, 0.75, 0.174], ["Si", 0.25, 0.5, 0.174], ["Si", 0.5, 0.25, 0.174], ["Si", 0.75, 0.0, 0.174], ["Si", 0.5, 0.75, 0.174], ["Si", 0.75, 0.5, 0.174], ["Si", 0.125, 0.125, 0.1305], ["Si", 0.375, 0.375, 0.1305], ["Si", 0.125, 0.625, 0.1305], ["Si", 0.375, 0.875, 0.1305], ["Si", 0.625, 0.125, 0.1305], ["Si", 0.875, 0.375, 0.1305], ["Si", 0.625, 0.625, 0.1305], ["Si", 0.875, 0.875, 0.1305], ["Si", 0.0028, 0.9991, 0.0855], ["Si", 0.2511, 0.2487, 0.0852], ["Si", 0.9999, 0.5014, 0.0874], ["Si", 0.2487, 0.7522, 0.087], ["Si", 0.4982, 0.0019, 0.0873], ["Si", 0.7496, 0.2521, 0.0882], ["Si", 0.4987, 0.5026, 0.086], ["Si", 0.7495, 0.7512, 0.0858], ["Si", 0.126, 0.3795, 0.0435], ["Si", 0.3782, 0.1236, 0.0408], ["Si", 0.1322, 0.8773, 0.0406], ["Si", 0.3737, 0.6309, 0.0429], ["Si", 0.6289, 0.3788, 0.044], ["Si", 0.8765, 0.1307, 0.045], ["Si", 0.6234, 0.8805, 0.0435], ["Si", 0.8798, 0.6287, 0.0427], ["Si", 0.98, 0.2747, 0.0016], ["Si", 0.2741, 0.9827, 0.9945], ["Si", 0.0253, 0.7316, 0.9988], ["Si", 0.2354, 0.5193, 0.9999], ["Si", 0.5272, 0.2341, 0.0011], ["Si", 0.7372, 0.0226, 0.0026], ["Si", 0.4792, 0.7765, 0.0005], ["Si", 0.7709, 0.4866, 0.0007], ["O", 0.0555, 0.4392, 0.7409], ["O", 0.0861, 0.6702, 0.5778], ["O", 0.6406, 0.1134, 0.4506], ["La", 0.1049, 0.3934, 0.8138], ["La", 0.1226, 0.651, 0.9009], ["La", 0.7374, 0.7623, 0.7269], ["O", 0.1191, 0.6286, 0.4503], ["O", 0.2604, 0.2299, 0.7882], ["La", 0.2243, 0.0277, 0.83], ["O", 0.321, 0.8496, 0.5741], ["O", 0.099, 0.4332, 0.8876], ["O", 0.3357, 0.3358, 0.7054], ["La", 0.196, 0.031, 0.6329], ["La", 0.4748, 0.2661, 0.8094], ["O", 0.1768, 0.8198, 0.6594], ["O", 0.3959, 0.8767, 0.8442], ["O", 0.1293, 0.0671, 0.5617], ["La", 0.9645, 0.7923, 0.6303], ["O", 0.2336, 0.9816, 0.7495], ["O", 0.98, 0.7788, 0.9522], ["O", 0.0303, 0.2266, 0.9562], ["O", 0.0134, 0.0099, 0.8011], ["O", 0.8259, 0.1874, 0.8949], ["O", 0.1294, 0.6233, 0.9835], ["La", 0.1343, 0.8796, 0.5329], ["O", 0.6553, 0.0929, 0.6683], ["O", 0.7174, 0.349, 0.6363], ["La", 0.992, 0.0169, 0.9179], ["La", 0.4048, 0.8758, 0.7194], ["La", 0.515, 0.2894, 0.6538], ["O", 0.7298, 0.9627, 0.7566], ["O", 0.9722, 0.9812, 0.4824], ["O", 0.8022, 0.966, 0.961], ["Sc", 0.4513, 0.8144, 0.903], ["O", 0.7988, 0.2543, 0.4859], ["O", 0.1518, 0.1652, 0.6924], ["La", 0.6378, 0.6231, 0.6166], ["La", 0.7606, 0.9567, 0.5217], ["La", 0.4807, 0.5172, 0.7282], ["O", 0.5263, 0.7712, 0.7676], ["O", 0.1107, 0.8615, 0.8731], ["O", 0.5851, 0.6913, 0.8715], ["La", 0.856, 0.1483, 0.8221], ["Sc", 0.1436, 0.3579, 0.6924], ["La", 0.2336, 0.2587, 0.9218], ["O", 0.2942, 0.4612, 0.9572], ["O", 0.9632, 0.799, 0.735], ["O", 0.8204, 0.6601, 0.6567], ["O", 0.1236, 0.127, 0.4471], ["O", 0.6981, 0.5515, 0.7443], ["O", 0.6092, 0.3088, 0.727], ["O", 0.9076, 0.2773, 0.5729], ["O", 0.625, 0.8155, 0.5664], ["La", 0.878, 0.3961, 0.9021], ["Sc", 0.6587, 0.1174, 0.7322], ["O", 0.4285, 0.5969, 0.57], ["O", 0.1543, 0.3718, 0.5666], ["La", 0.9085, 0.6437, 0.5205], ["O", 0.4966, 0.5141, 0.6553], ["O", 0.4645, 0.4916, 0.4833], ["O", 0.5523, 0.7991, 0.6631], ["O", 0.7672, 0.7401, 0.8009], ["Sc", 0.3082, 0.1561, 0.7303], ["La", 0.5105, 0.5096, 0.9232], ["O", 0.9851, 0.4594, 0.4831], ["La", 0.0513, 0.2382, 0.5204], ["La", 0.9617, 0.7993, 0.821], ["La", 0.3624, 0.6775, 0.816], ["La", 0.0128, 0.0164, 0.7288], ["O", 0.388, 0.0577, 0.6614], ["O", 0.7235, 0.5354, 0.9545], ["O", 0.845, 0.1854, 0.7367], ["O", 0.2605, 0.2833, 0.4833], ["La", 0.5505, 0.9669, 0.6169], ["La", 0.9953, 0.4588, 0.6054], ["O", 0.7098, 0.0911, 0.5765], ["O", 0.875, 0.38, 0.9866], ["O", 0.3774, 0.8755, 0.9775], ["O", 0.6191, 0.6345, 0.448], ["La", 0.8441, 0.1605, 0.6347], ["O", 0.6387, 0.3999, 0.8789], ["O", 0.3392, 0.6577, 0.8929], ["O", 0.1503, 0.5262, 0.6601], ["O", 0.5386, 0.7177, 0.9573], ["O", 0.5263, 0.9353, 0.4841], ["O", 0.8832, 0.6266, 0.8775], ["O", 0.1424, 0.6216, 0.8102], ["O", 0.9739, 0.9944, 0.651], ["La", 0.3543, 0.4026, 0.54], ["O", 0.4758, 0.0873, 0.7521], ["O", 0.1051, 0.1567, 0.872], ["O", 0.4859, 0.2867, 0.9547], ["O", 0.7863, 0.7747, 0.4773], ["O", 0.6409, 0.1321, 0.827], ["La", 0.6116, 0.1506, 0.9041], ["O", 0.2726, 0.7902, 0.4795], ["La", 0.1148, 0.6487, 0.7275], ["La", 0.283, 0.6662, 0.6206], ["La", 0.7057, 0.3207, 0.5534], ["O", 0.4724, 0.4898, 0.8046], ["O", 0.2163, 0.0441, 0.9523], ["La", 0.6222, 0.902, 0.8214], ["O", 0.8945, 0.3667, 0.8248], ["O", 0.9754, 0.3317, 0.6621], ["O", 0.3189, 0.6713, 0.734], ["O", 0.914, 0.8401, 0.5571], ["O", 0.5876, 0.9361, 0.9012], ["O", 0.633, 0.128, 0.9867], ["O", 0.3909, 0.198, 0.8716], ["La", 0.8146, 0.3887, 0.7145], ["La", 0.7601, 0.7718, 0.9196], ["O", 0.7927, 0.532, 0.5634], ["La", 0.6995, 0.5528, 0.8242], ["La", 0.4615, 0.7519, 0.5206], ["O", 0.8391, 0.917, 0.8676], ["O", 0.5002, 0.2977, 0.5775]]}, "structure_after_r2scan": {"lattice_angstrom": [[10.88, 0.0, 0.0], [0.0, 10.88, 0.0], [0.0, 0.0, 31.27]], "sites_fractional": [["Si", 0.015, 0.021, 0.4334], ["Si", 0.2335, 0.2275, 0.4342], ["Si", 0.0265, 0.5087, 0.4347], ["Si", 0.2229, 0.729, 0.4338], ["Si", 0.5357, 0.0052, 0.4374], ["Si", 0.74, 0.2222, 0.4382], ["Si", 0.5174, 0.5228, 0.4359], ["Si", 0.7306, 0.7256, 0.4304], ["Si", 0.1323, 0.3713, 0.3903], ["Si", 0.3825, 0.1155, 0.3964], ["Si", 0.1206, 0.8734, 0.3915], ["Si", 0.3732, 0.6247, 0.3922], ["Si", 0.6269, 0.371, 0.3966], ["Si", 0.8752, 0.1262, 0.3902], ["Si", 0.6301, 0.8729, 0.3886], ["Si", 0.8774, 0.6136, 0.3918], ["Si", 0.0002, 0.2521, 0.3474], ["Si", 0.2522, 0.9989, 0.3494], ["Si", 0.9958, 0.7479, 0.3482], ["Si", 0.2522, 0.5004, 0.3473], ["Si", 0.4996, 0.2486, 0.3507], ["Si", 0.7527, 0.0005, 0.3465], ["Si", 0.4973, 0.7499, 0.3476], ["Si", 0.7477, 0.4934, 0.3488], ["Si", 0.125, 0.125, 0.3044], ["Si", 0.375, 0.375, 0.3044], ["Si", 0.125, 0.625, 0.3044], ["Si", 0.375, 0.875, 0.3044], ["Si", 0.625, 0.125, 0.3044], ["Si", 0.875, 0.375, 0.3044], ["Si", 0.625, 0.625, 0.3044], ["Si", 0.875, 0.875, 0.3044], ["Si", 0.0, 0.0, 0.2609], ["Si", 0.25, 0.25, 0.2609], ["Si", 0.0, 0.5, 0.2609], ["Si", 0.25, 0.75, 0.2609], ["Si", 0.5, 0.0, 0.2609], ["Si", 0.75, 0.25, 0.2609], ["Si", 0.5, 0.5, 0.2609], ["Si", 0.75, 0.75, 0.2609], ["Si", 0.125, 0.375, 0.2175], ["Si", 0.375, 0.125, 0.2175], ["Si", 0.125, 0.875, 0.2175], ["Si", 0.375, 0.625, 0.2175], ["Si", 0.625, 0.375, 0.2175], ["Si", 0.875, 0.125, 0.2175], ["Si", 0.625, 0.875, 0.2175], ["Si", 0.875, 0.625, 0.2175], ["Si", 0.0, 0.25, 0.174], ["Si", 0.25, 0.0, 0.174], ["Si", 0.0, 0.75, 0.174], ["Si", 0.25, 0.5, 0.174], ["Si", 0.5, 0.25, 0.174], ["Si", 0.75, 0.0, 0.174], ["Si", 0.5, 0.75, 0.174], ["Si", 0.75, 0.5, 0.174], ["Si", 0.125, 0.125, 0.1305], ["Si", 0.375, 0.375, 0.1305], ["Si", 0.125, 0.625, 0.1305], ["Si", 0.375, 0.875, 0.1305], ["Si", 0.625, 0.125, 0.1305], ["Si", 0.875, 0.375, 0.1305], ["Si", 0.625, 0.625, 0.1305], ["Si", 0.875, 0.875, 0.1305], ["Si", 0.0012, 0.9999, 0.0857], ["Si", 0.2501, 0.2493, 0.0855], ["Si", 0.9991, 0.5015, 0.0874], ["Si", 0.2481, 0.7522, 0.087], ["Si", 0.4978, 0.0018, 0.0872], ["Si", 0.749, 0.252, 0.0881], ["Si", 0.4981, 0.5025, 0.0862], ["Si", 0.7483, 0.7517, 0.086], ["Si", 0.1232, 0.3774, 0.0434], ["Si", 0.3754, 0.1234, 0.0412], ["Si", 0.1285, 0.8768, 0.0409], ["Si", 0.3718, 0.6287, 0.0429], ["Si", 0.626, 0.3776, 0.0439], ["Si", 0.8737, 0.1288, 0.0446], ["Si", 0.6211, 0.8785, 0.0431], ["Si", 0.8769, 0.6284, 0.043], ["Si", 0.976, 0.2736, 0.0013], ["Si", 0.27, 0.9823, 0.9953], ["Si", 0.0224, 0.7306, 0.9989], ["Si", 0.2315, 0.5179, 0.9999], ["Si", 0.5239, 0.2325, 0.0009], ["Si", 0.733, 0.0214, 0.0021], ["Si", 0.475, 0.7752, 0.0001], ["Si", 0.7682, 0.486, 0.0011], ["O", 0.0473, 0.4312, 0.7392], ["O", 0.0761, 0.6677, 0.5761], ["O", 0.6394, 0.1117, 0.4497], ["La", 0.0969, 0.3898, 0.8122], ["La", 0.1151, 0.6463, 0.9001], ["La", 0.7301, 0.7542, 0.7251], ["O", 0.1172, 0.6266, 0.449], ["O", 0.2523, 0.2226, 0.7856], ["La", 0.2156, 0.0224, 0.8275], ["O", 0.3089, 0.8531, 0.5745], ["O", 0.0922, 0.4293, 0.8867], ["O", 0.3283, 0.3281, 0.7026], ["La", 0.1891, 0.0218, 0.6306], ["La", 0.4642, 0.2588, 0.8063], ["O", 0.1668, 0.8129, 0.6588], ["O", 0.3877, 0.8709, 0.8416], ["O", 0.1224, 0.0695, 0.5599], ["La", 0.954, 0.7866, 0.6278], ["O", 0.225, 0.9743, 0.7473], ["O", 0.9755, 0.7775, 0.9525], ["O", 0.0243, 0.2244, 0.9558], ["O", 0.0048, 0.0057, 0.7994], ["O", 0.8177, 0.1842, 0.8938], ["O", 0.1263, 0.6226, 0.984], ["La", 0.1272, 0.8838, 0.5307], ["O", 0.6479, 0.0893, 0.6662], ["O", 0.7101, 0.3451, 0.6329], ["La", 0.9859, 0.0132, 0.9168], ["La", 0.3977, 0.8678, 0.7178], ["La", 0.5085, 0.2832, 0.6513], ["O", 0.7204, 0.955, 0.754], ["O", 0.9667, 0.9877, 0.4813], ["O", 0.7956, 0.9641, 0.9601], ["Sc", 0.4446, 0.8078, 0.9005], ["O", 0.7988, 0.25, 0.4848], ["O", 0.1428, 0.1579, 0.6901], ["La", 0.6291, 0.6186, 0.6146], ["La", 0.7547, 0.9557, 0.5194], ["La", 0.4737, 0.51, 0.7261], ["O", 0.5196, 0.7609, 0.7656], ["O", 0.1043, 0.8573, 0.8719], ["O", 0.5768, 0.6868, 0.8707], ["La", 0.8485, 0.1447, 0.8204], ["Sc", 0.1349, 0.3512, 0.6902], ["La", 0.2271, 0.2569, 0.9203], ["O", 0.2885, 0.4593, 0.9569], ["O", 0.9541, 0.7918, 0.7333], ["O", 0.8126, 0.653, 0.655], ["O", 0.1212, 0.1267, 0.445], ["O", 0.6933, 0.5436, 0.7433], ["O", 0.601, 0.302, 0.7256], ["O", 0.9, 0.274, 0.5707], ["O", 0.6146, 0.8116, 0.5647], ["La", 0.8699, 0.3914, 0.9013], ["Sc", 0.651, 0.1112, 0.73], ["O", 0.4167, 0.5962, 0.5678], ["O", 0.1442, 0.377, 0.5633], ["La", 0.9068, 0.6407, 0.519], ["O", 0.491, 0.5081, 0.6537], ["O", 0.4648, 0.4922, 0.4828], ["O", 0.5476, 0.7962, 0.6616], ["O", 0.7585, 0.7347, 0.8003], ["Sc", 0.2999, 0.1482, 0.727], ["La", 0.505, 0.5059, 0.9227], ["O", 0.9794, 0.457, 0.4805], ["La", 0.0419, 0.2386, 0.5177], ["La", 0.9525, 0.7954, 0.8199], ["La", 0.3533, 0.6695, 0.8143], ["La", 0.0045, 0.009, 0.7266], ["O", 0.3786, 0.0539, 0.6603], ["O", 0.7189, 0.5355, 0.9553], ["O", 0.8358, 0.1789, 0.7366], ["O", 0.2564, 0.2823, 0.4815], ["La", 0.5411, 0.9624, 0.6146], ["La", 0.9831, 0.4542, 0.6044], ["O", 0.7, 0.0867, 0.5742], ["O", 0.8728, 0.3805, 0.9868], ["O", 0.3726, 0.8751, 0.979], ["O", 0.6164, 0.6359, 0.447], ["La", 0.8369, 0.155, 0.6318], ["O", 0.6378, 0.3996, 0.8797], ["O", 0.3316, 0.6523, 0.8914], ["O", 0.1391, 0.5206, 0.6585], ["O", 0.5313, 0.7166, 0.9563], ["O", 0.5232, 0.9344, 0.4827], ["O", 0.8792, 0.6251, 0.8774], ["O", 0.134, 0.6146, 0.8088], ["O", 0.9623, 0.9871, 0.6492], ["La", 0.3456, 0.4006, 0.5379], ["O", 0.4679, 0.0786, 0.7503], ["O", 0.0988, 0.1518, 0.8709], ["O", 0.481, 0.285, 0.9547], ["O", 0.7871, 0.7735, 0.4756], ["O", 0.6331, 0.128, 0.8252], ["La", 0.6037, 0.1466, 0.9025], ["O", 0.2676, 0.7894, 0.4788], ["La", 0.1063, 0.6428, 0.7252], ["La", 0.2699, 0.6628, 0.6177], ["La", 0.6972, 0.3184, 0.5513], ["O", 0.4644, 0.4816, 0.8031], ["O", 0.2118, 0.0435, 0.9531], ["La", 0.6119, 0.8975, 0.819], ["O", 0.8858, 0.3639, 0.8231], ["O", 0.9667, 0.3241, 0.6607], ["O", 0.3102, 0.6635, 0.7327], ["O", 0.907, 0.8408, 0.555], ["O", 0.5779, 0.9328, 0.8994], ["O", 0.6293, 0.1268, 0.9863], ["O", 0.3862, 0.1996, 0.871], ["La", 0.808, 0.3814, 0.7137], ["La", 0.7534, 0.7684, 0.9185], ["O", 0.7847, 0.5306, 0.5611], ["La", 0.6912, 0.547, 0.8225], ["La", 0.4574, 0.7474, 0.5181], ["O", 0.8326, 0.9139, 0.867], ["O", 0.492, 0.296, 0.5752]]}, "definitions": "The barrier for holes is the channel's valence edge less the insulator's, and that for electrons is the insulator's conduction edge less the channel's. By our own rule, the glass's valence edge passes over one filled level for every 20 anions, which in oxides usually puts it 0.2 to 0.7 eV under the highest, and with nitrogen can put it further. Its conduction edge passes over up to as many empty levels that are spread over fewer than ten atoms.", "run_times": ["r²SCAN and HSE06 on the channel's crystal in our DFT code (8 atoms): 26 s on 16 vCPUs (Intel Xeon).", "melt, quench and vibrations of the glass with PET-MAD, 6 runs (95 atoms): 1,626 to 1,825 s each on 4 vCPUs (AMD EPYC).", "r²SCAN relaxation of the glass in our DFT code, 6 runs (95 atoms): 167 to 710 s each on 16 vCPUs (AMD EPYC, Intel Xeon).", "levels of the glass in our DFT code, once with HSE06 and twice with dielectric-dependent PBE0, 6 runs (95 atoms): 281 to 521 s each on 16 vCPUs (AMD EPYC).", "melt and quench of the insulator on the channel with PET-MAD, 10 runs (204 atoms): 516 to 939 s each on 16 vCPUs (AMD EPYC, Intel Xeon).", "r²SCAN relaxation of the stack in our DFT code, 10 runs (204 atoms): 164 to 266 s each on 16 vCPUs (AMD EPYC, Intel Xeon)."]}